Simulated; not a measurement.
{"formula": "Y3Ir2Ga", "space_group": "P4/mmm", "property": "optical response and colour of a metal", "method": {"name": "r²SCAN", "program": "dft", "known_error": "In our tests on 21 metals, its reflectance near 633 nm missed the measured one by 4 percentage points in the median, but by 19 to 28 in copper, TiN and AuAl₂, and in an earlier test by 38 in VN."}, "notes": ["The spectrum is that of independent particles, without local fields or spin–orbit coupling. The free electrons' damping isn't calculated, but taken as 0.1 eV. The transitions between bands are smeared by 0.1 eV, and their lifetimes, which would smooth peaks and dips, are left out.", "A reflectance is a flat surface's at normal incidence, and the colour is that of its mirror reflection in daylight. They and ε are means over polarisations. The film is free-standing and has that mean ε, and the sunlight is AM1.5G. The sphere is far smaller than the wavelength, and a value for a range is a mean over photon energy.", "The lowest plasmon is taken as the first energy at which ε₁ rises through zero with an ε₂ under 2, or under 5 if that zero is sharp. The strongest peak of energy loss can lie far higher. Over 8 eV ε₁ often grazes zero, so the plasmon can be many eV wide, and another zero could have counted. Its energy hasn't been tested against measurement."], "caution": "The crystal's structure or ground state is in some doubt; see the notes after the results.", "values": {"unscreened_plasma_energy_of_free_electrons_eV": 4.86, "least_unscreened_plasma_energy_over_polarisations_eV": 4.19, "polarisation_of_plasmon_and_onset": "across c", "lowest_plasmon_eV": 13.49, "interband_onset_eV": null, "reflectance_percent": {"450 nm": 43, "550 nm": 47, "633 nm": 59, "650 nm": 61}, "permittivity_at_633_nm": {"ε1": -6.6, "ε2": 13}, "interband_ε2": {"0.5 eV": 52, "0.75 eV": 43, "1 eV": 35, "1.25 eV": 35, "1.5 eV": 23, "2 eV": 12, "3 eV": 11, "5 eV": 11}, "plasmonic_quality_−ε1/ε2_at_633_nm": 0.52, "colour_CIELAB": {"L*": 75, "a*": 6, "b*": 7, "C*": 9}, "sunlight_absorbed_by_an_opaque_piece_percent": 39, "daylight_through_a_10_nm_film_percent": 36, "width_of_hyperbolic_range_eV": 0.0, "absorption_of_a_small_sphere_in_water_um2_per_um3": {"400 to 700 nm": 20, "700 to 1350 nm": 5.0}, "mean_interband_ε2_from_800_to_2500_nm": 37}, "structure": {"cell": {"a": 3.479, "c": 10.351}, "sites": [["Y", "1a", 0, 0, 0], ["Y", "2g", 0, 0, 0.321], ["Ir", "2h", 0.5, 0.5, 0.1647], ["Ga", "1d", 0.5, 0.5, 0.5]], "relaxed_in": "r²SCAN", "starting_structure": "a guess, made by putting other elements into a known structure and scaling its cell"}, "ground_state": {"method": "r²SCAN", "program": "dft", "energy_above_hull_meV_per_atom": 79, "magnetic_order": "none"}, "notes_on_the_results": {"notes": ["The free electrons' plasma energy is 4.86 eV (5.2 across c and 4.2 along c). The plasmon is given for light polarised across c, where the crystal conducts best. That polarisation's ε₁ first rises through zero at 2.30 eV, but with an ε₂ of 11 that is too damped to count as a plasmon. The lowest zero that is sharp, or has little loss, is the plasmon at 13.49 eV.", "For light polarised across c, the ε₂ of the transitions between bands is already over 1 at 0.3 eV, the lowest energy that is looked at, so no onset is given. A clear window, in which it stays under 1 just above the plasmon, is looked for only where the plasmon lies under 5 eV.", "At 633 nm, depending on the polarisation, it reflects 56% across c and 65% along c, a contrast of 9 points.", "The absorption of a small sphere of it in water has no strong, clear peak between 0.5 and 5 eV, but rises to 51 μm² per μm³ by 5 eV. The sphere's plasmon needs ε₁ near −3.5 and a small ε₂.", "From 0.62 eV to 1.13 eV, ε₁ is negative for one polarisation and positive for another, and that is the widest of several such stretches. But to count as hyperbolic it has to be larger in size than ε₂ in both, and no such range is 0.05 eV wide. Within that stretch it comes nearest at 0.89 eV, where ε is −36 + 36i across c and 23 + 46i along c.", "The remaining notes are on the crystal's structure and ground state.", "The crystal's relaxation moved far from the starting structure."]}, "run_times": {"this_property": ["r²SCAN single point with independent-particle optics (6 atoms, 486 k-points, 104 bands, k·p interpolation between the k-points): 59 s on 4 vCPUs (AMD EPYC)."]}}